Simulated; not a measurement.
{"formula": "BaPbGeO4", "space_group": "P2_12_12_1", "property": "infrared spectrum", "method": {"name": "r²SCAN, from the harmonic vibrations at Γ and the Born charges", "program": "dft", "known_error": "In our tests of r²SCAN on 200 measured infrared and Raman lines of 41 crystals, half of the frequencies were within 1.6% and nine in ten within 7%, soft ones worst, but no intensity was compared with a measurement."}, "notes": ["By symmetry, the optical modes are 21A, seen in Raman spectra alone; and 20B1 + 20B2 + 20B3, seen in both Raman and infrared spectra.", "Only a few kinds of bond are examined in naming a mode's motion, so it may also stretch others.", "The lines are at their harmonic, transverse frequencies. Stability away from Γ wasn't calculated. Intensities are areas, averaged over directions and for a mole of the formula as it's written. A relative one has the largest as 100, and is null where symmetry forbids the line. Brackets give the direction of the field that is absorbed. Only the main shares of the kinetic energy are given.", "The values leave out spin–orbit coupling.", "The remaining notes are on the crystal's structure and ground state.", "The gap in r²SCAN is typically 20 to 30% too narrow, by our tests.", "With spin–orbit coupling a gap in r²SCAN is usually too narrow, so it needn't be nearer the real one than the gap without."], "caution": "Some of these results are doubtful; see the notes after them.", "structure": {"cell": {"a": 6.23, "b": 7.69, "c": 10.209}, "sites": [["Ba", "4a", 0.0222, 0.2503, 0.2142], ["Pb", "4a", 0.0688, 0.4508, 0.5909], ["Ge", "4a", 0.0198, 0.958, 0.5902], ["O", "4a", 0.0636, 0.5496, 0.0603], ["O", "4a", 0.0885, 0.7388, 0.5553], ["O", "4a", 0.2, 0.4829, 0.801], ["O", "4a", 0.2434, 0.0482, 0.6662]], "relaxed_in": "r²SCAN", "starting_structure": "a calculated one from the Materials Project"}, "values": {"infrared_active_lines": 60, "strongest_line_cm-1": 681, "its_intensity_km_per_mol": 519, "total_intensity_km_per_mol": 4680, "highest_polar_longitudinal_frequency_cm-1": 790, "lines": [{"frequency_cm-1": 44, "symmetry": "A", "relative_intensity": null, "raman_active": true, "kinetic_energy": "Pb 75%"}, {"frequency_cm-1": 45, "symmetry": "B3 (∥ a)", "relative_intensity": 1, "raman_active": true, "kinetic_energy": "Pb 70%, Ba 18%"}, {"frequency_cm-1": 45, "symmetry": "B2 (∥ b)", "relative_intensity": 0, "raman_active": true, "kinetic_energy": "Pb 83%"}, {"frequency_cm-1": 52, "symmetry": "B1 (∥ c)", "relative_intensity": 3, "raman_active": true, "kinetic_energy": "Ba 39%, Pb 30%, O 19%"}, {"frequency_cm-1": 55, "symmetry": "A", "relative_intensity": null, "raman_active": true, "kinetic_energy": "Pb 48%, Ba 31%"}, {"frequency_cm-1": 59, "symmetry": "B1 (∥ c)", "relative_intensity": 0, "raman_active": true, "kinetic_energy": "Pb 87%"}, {"frequency_cm-1": 64, "symmetry": "B3 (∥ a)", "relative_intensity": 2, "raman_active": true, "kinetic_energy": "Pb 82%"}, {"frequency_cm-1": 65, "symmetry": "A", "relative_intensity": null, "raman_active": true, "kinetic_energy": "Pb 81%"}, {"frequency_cm-1": 69, "symmetry": "B1 (∥ c)", "relative_intensity": 0, "raman_active": true, "kinetic_energy": "Pb 66%"}, {"frequency_cm-1": 71, "symmetry": "B2 (∥ b)", "relative_intensity": 0, "raman_active": true, "kinetic_energy": "Ba 67%, Pb 21%"}, {"frequency_cm-1": 77, "symmetry": "A", "relative_intensity": null, "raman_active": true, "kinetic_energy": "Ba 82%"}, {"frequency_cm-1": 80, "symmetry": "B2 (∥ b)", "relative_intensity": 0, "raman_active": true, "kinetic_energy": "Pb 63%, Ba 31%"}, {"frequency_cm-1": 89, "symmetry": "A", "relative_intensity": null, "raman_active": true, "kinetic_energy": "Ba 48%, Pb 41%"}, {"frequency_cm-1": 91, "symmetry": "B3 (∥ a)", "relative_intensity": 3, "raman_active": true, "kinetic_energy": "Pb 48%, Ba 24%, O 19%"}, {"frequency_cm-1": 95, "symmetry": "A", "relative_intensity": null, "raman_active": true, "kinetic_energy": "Ba 45%, O 33%, Ge 16%"}, {"frequency_cm-1": 97, "symmetry": "B2 (∥ b)", "relative_intensity": 0, "raman_active": true, "kinetic_energy": "Ba 56%, Pb 37%"}, {"frequency_cm-1": 108, "symmetry": "B1 (∥ c)", "relative_intensity": 0, "raman_active": true, "kinetic_energy": "Ba 51%, Pb 32%"}, {"frequency_cm-1": 108, "symmetry": "B2 (∥ b)", "relative_intensity": 0, "raman_active": true, "kinetic_energy": "Ba 57%, O 19%"}, {"frequency_cm-1": 112, "symmetry": "B3 (∥ a)", "relative_intensity": 10, "raman_active": true, "kinetic_energy": "Ba 54%, O 22%"}, {"frequency_cm-1": 120, "symmetry": "A", "relative_intensity": null, "raman_active": true, "kinetic_energy": "Ba 54%, O 26%, Ge 18%"}, {"frequency_cm-1": 120, "symmetry": "B2 (∥ b)", "relative_intensity": 1, "raman_active": true, "kinetic_energy": "Ba 39%, O 31%, Ge 25%"}, {"frequency_cm-1": 120, "symmetry": "B1 (∥ c)", "relative_intensity": 20, "raman_active": true, "kinetic_energy": "O 55%, Ba 22%, Ge 18%"}, {"frequency_cm-1": 121, "symmetry": "B3 (∥ a)", "relative_intensity": 6, "raman_active": true, "kinetic_energy": "Ba 64%, O 20%"}, {"frequency_cm-1": 134, "symmetry": "B1 (∥ c)", "relative_intensity": 14, "raman_active": true, "kinetic_energy": "O 43%, Ba 29%, Ge 24%"}, {"frequency_cm-1": 139, "symmetry": "B3 (∥ a)", "relative_intensity": 13, "raman_active": true, "kinetic_energy": "Ba 72%, O 16%"}, {"frequency_cm-1": 141, "symmetry": "A", "relative_intensity": null, "raman_active": true, "kinetic_energy": "O 74%, Ge 17%"}, {"frequency_cm-1": 151, "symmetry": "B1 (∥ c)", "relative_intensity": 0, "raman_active": true, "kinetic_energy": "Ba 85%"}, {"frequency_cm-1": 154, "symmetry": "B3 (∥ a)", "relative_intensity": 2, "raman_active": true, "kinetic_energy": "O 56%, Ge 34%"}, {"frequency_cm-1": 161, "symmetry": "B2 (∥ b)", "relative_intensity": 32, "raman_active": true, "kinetic_energy": "O 42%, Ge 34%", "motion": "shifts GeO₄ groups"}, {"frequency_cm-1": 163, "symmetry": "B3 (∥ a)", "relative_intensity": 0, "raman_active": true, "kinetic_energy": "O 85%", "motion": "turns GeO₄ groups"}, {"frequency_cm-1": 165, "symmetry": "A", "relative_intensity": null, "raman_active": true, "kinetic_energy": "O 49%, Ge 25%"}, {"frequency_cm-1": 176, "symmetry": "B1 (∥ c)", "relative_intensity": 25, "raman_active": true, "kinetic_energy": "O 51%, Ge 32%", "motion": "shifts GeO₄ groups"}, {"frequency_cm-1": 180, "symmetry": "B2 (∥ b)", "relative_intensity": 3, "raman_active": true, "kinetic_energy": "O 62%, Ge 34%"}, {"frequency_cm-1": 183, "symmetry": "A", "relative_intensity": null, "raman_active": true, "kinetic_energy": "O 52%, Ge 41%", "motion": "shifts GeO₄ groups"}, {"frequency_cm-1": 188, "symmetry": "B2 (∥ b)", "relative_intensity": 15, "raman_active": true, "kinetic_energy": "O 72%, Ge 20%", "motion": "turns GeO₄ groups"}, {"frequency_cm-1": 190, "symmetry": "B1 (∥ c)", "relative_intensity": 0, "raman_active": true, "kinetic_energy": "O 68%, Ge 21%"}, {"frequency_cm-1": 192, "symmetry": "B3 (∥ a)", "relative_intensity": 18, "raman_active": true, "kinetic_energy": "O 43%, Ge 37%", "motion": "shifts GeO₄ groups"}, {"frequency_cm-1": 194, "symmetry": "A", "relative_intensity": null, "raman_active": true, "kinetic_energy": "O 77%, Ge 19%", "motion": "turns GeO₄ groups"}, {"frequency_cm-1": 194, "symmetry": "B1 (∥ c)", "relative_intensity": 7, "raman_active": true, "kinetic_energy": "O 80%", "motion": "turns GeO₄ groups"}, {"frequency_cm-1": 201, "symmetry": "B3 (∥ a)", "relative_intensity": 2, "raman_active": true, "kinetic_energy": "O 67%, Ge 24%"}, {"frequency_cm-1": 201, "symmetry": "B2 (∥ b)", "relative_intensity": 0, "raman_active": true, "kinetic_energy": "O 71%, Ge 24%"}, {"frequency_cm-1": 223, "symmetry": "B1 (∥ c)", "relative_intensity": 1, "raman_active": true, "kinetic_energy": "O 78%", "motion": "turns GeO₄ groups"}, {"frequency_cm-1": 227, "symmetry": "B3 (∥ a)", "relative_intensity": 4, "raman_active": true, "kinetic_energy": "O 72%, Ge 17%", "motion": "turns GeO₄ groups"}, {"frequency_cm-1": 230, "symmetry": "B2 (∥ b)", "relative_intensity": 4, "raman_active": true, "kinetic_energy": "O 85%", "motion": "turns GeO₄ groups"}, {"frequency_cm-1": 242, "symmetry": "A", "relative_intensity": null, "raman_active": true, "kinetic_energy": "O 78%", "motion": "turns GeO₄ groups"}, {"frequency_cm-1": 278, "symmetry": "A", "relative_intensity": null, "raman_active": true, "kinetic_energy": "O 94%", "motion": "bends GeO₄ groups"}, {"frequency_cm-1": 283, "symmetry": "B3 (∥ a)", "relative_intensity": 2, "raman_active": true, "kinetic_energy": "O 89%", "motion": "bends GeO₄ groups"}, {"frequency_cm-1": 295, "symmetry": "A", "relative_intensity": null, "raman_active": true, "kinetic_energy": "O 92%", "motion": "bends GeO₄ groups"}, {"frequency_cm-1": 298, "symmetry": "B2 (∥ b)", "relative_intensity": 20, "raman_active": true, "kinetic_energy": "O 96%", "motion": "bends GeO₄ groups"}, {"frequency_cm-1": 310, "symmetry": "B1 (∥ c)", "relative_intensity": 26, "raman_active": true, "kinetic_energy": "O 92%", "motion": "bends GeO₄ groups"}, {"frequency_cm-1": 318, "symmetry": "B3 (∥ a)", "relative_intensity": 15, "raman_active": true, "kinetic_energy": "O 87%", "motion": "bends GeO₄ groups"}, {"frequency_cm-1": 338, "symmetry": "B2 (∥ b)", "relative_intensity": 53, "raman_active": true, "kinetic_energy": "O 76%, Ge 22%", "motion": "bends GeO₄ groups"}, {"frequency_cm-1": 339, "symmetry": "B1 (∥ c)", "relative_intensity": 6, "raman_active": true, "kinetic_energy": "O 75%, Ge 23%", "motion": "bends GeO₄ groups"}, {"frequency_cm-1": 343, "symmetry": "A", "relative_intensity": null, "raman_active": true, "kinetic_energy": "O 75%, Ge 23%", "motion": "bends GeO₄ groups"}, {"frequency_cm-1": 350, "symmetry": "B2 (∥ b)", "relative_intensity": 7, "raman_active": true, "kinetic_energy": "O 84%", "motion": "bends GeO₄ groups"}, {"frequency_cm-1": 354, "symmetry": "B1 (∥ c)", "relative_intensity": 51, "raman_active": true, "kinetic_energy": "O 79%, Ge 18%", "motion": "bends GeO₄ groups"}, {"frequency_cm-1": 357, "symmetry": "B3 (∥ a)", "relative_intensity": 38, "raman_active": true, "kinetic_energy": "O 80%, Ge 19%", "motion": "bends GeO₄ groups"}, {"frequency_cm-1": 371, "symmetry": "B2 (∥ b)", "relative_intensity": 5, "raman_active": true, "kinetic_energy": "O 79%, Ge 20%", "motion": "bends GeO₄ groups"}, {"frequency_cm-1": 373, "symmetry": "B1 (∥ c)", "relative_intensity": 1, "raman_active": true, "kinetic_energy": "O 87%", "motion": "bends GeO₄ groups"}, {"frequency_cm-1": 380, "symmetry": "A", "relative_intensity": null, "raman_active": true, "kinetic_energy": "O 74%, Ge 24%", "motion": "bends GeO₄ groups"}, {"frequency_cm-1": 381, "symmetry": "A", "relative_intensity": null, "raman_active": true, "kinetic_energy": "O 83%, Ge 16%", "motion": "bends GeO₄ groups"}, {"frequency_cm-1": 387, "symmetry": "B1 (∥ c)", "relative_intensity": 18, "raman_active": true, "kinetic_energy": "O 81%, Ge 18%", "motion": "bends GeO₄ groups"}, {"frequency_cm-1": 390, "symmetry": "B3 (∥ a)", "relative_intensity": 1, "raman_active": true, "kinetic_energy": "O 77%, Ge 21%", "motion": "bends GeO₄ groups"}, {"frequency_cm-1": 415, "symmetry": "B2 (∥ b)", "relative_intensity": 4, "raman_active": true, "kinetic_energy": "O 91%", "motion": "bends GeO₄ groups"}, {"frequency_cm-1": 425, "symmetry": "B3 (∥ a)", "relative_intensity": 41, "raman_active": true, "kinetic_energy": "O 88%", "motion": "bends GeO₄ groups"}, {"frequency_cm-1": 659, "symmetry": "B1 (∥ c)", "relative_intensity": 87, "raman_active": true, "kinetic_energy": "O 83%, Ge 17%", "motion": "stretches Ge–O antisymmetrically"}, {"frequency_cm-1": 660, "symmetry": "A", "relative_intensity": null, "raman_active": true, "kinetic_energy": "O 83%, Ge 17%", "motion": "stretches Ge–O antisymmetrically"}, {"frequency_cm-1": 671, "symmetry": "B3 (∥ a)", "relative_intensity": 3, "raman_active": true, "kinetic_energy": "O 85%", "motion": "stretches Ge–O antisymmetrically"}, {"frequency_cm-1": 681, "symmetry": "B2 (∥ b)", "relative_intensity": 100, "raman_active": true, "kinetic_energy": "O 85%", "motion": "stretches Ge–O antisymmetrically"}, {"frequency_cm-1": 686, "symmetry": "A", "relative_intensity": null, "raman_active": true, "kinetic_energy": "O 86%", "motion": "stretches Ge–O antisymmetrically"}, {"frequency_cm-1": 700, "symmetry": "B3 (∥ a)", "relative_intensity": 91, "raman_active": true, "kinetic_energy": "O 84%, Ge 16%", "motion": "stretches Ge–O antisymmetrically"}, {"frequency_cm-1": 703, "symmetry": "B2 (∥ b)", "relative_intensity": 67, "raman_active": true, "kinetic_energy": "O 85%", "motion": "stretches Ge–O antisymmetrically"}, {"frequency_cm-1": 709, "symmetry": "B1 (∥ c)", "relative_intensity": 11, "raman_active": true, "kinetic_energy": "O 86%", "motion": "stretches Ge–O antisymmetrically"}, {"frequency_cm-1": 723, "symmetry": "A", "relative_intensity": null, "raman_active": true, "kinetic_energy": "O 85%, Ge 15%", "motion": "stretches Ge–O antisymmetrically"}, {"frequency_cm-1": 724, "symmetry": "B1 (∥ c)", "relative_intensity": 21, "raman_active": true, "kinetic_energy": "O 86%", "motion": "stretches Ge–O antisymmetrically"}, {"frequency_cm-1": 727, "symmetry": "B3 (∥ a)", "relative_intensity": 6, "raman_active": true, "kinetic_energy": "O 85%, Ge 15%", "motion": "stretches Ge–O antisymmetrically"}, {"frequency_cm-1": 736, "symmetry": "B2 (∥ b)", "relative_intensity": 9, "raman_active": true, "kinetic_energy": "O 91%", "motion": "stretches Ge–O"}, {"frequency_cm-1": 766, "symmetry": "A", "relative_intensity": null, "raman_active": true, "kinetic_energy": "O 96%", "motion": "stretches Ge–O"}, {"frequency_cm-1": 768, "symmetry": "B1 (∥ c)", "relative_intensity": 8, "raman_active": true, "kinetic_energy": "O 95%", "motion": "stretches Ge–O"}, {"frequency_cm-1": 770, "symmetry": "B3 (∥ a)", "relative_intensity": 22, "raman_active": true, "kinetic_energy": "O 94%", "motion": "stretches Ge–O"}, {"frequency_cm-1": 778, "symmetry": "B2 (∥ b)", "relative_intensity": 0, "raman_active": true, "kinetic_energy": "O 89%", "motion": "stretches Ge–O"}]}, "ground_state": {"method": "r²SCAN", "program": "dft", "energy_above_hull_meV_per_atom": 0, "magnetic_order": "none"}, "notes_on_the_results": {"notes": ["The second strongest line, at 700 cm⁻¹, is 91% as strong as the strongest, so a small error could make them change places.", "The Born charges, as means over directions and each element's atoms, are 2.77 for Ba, 2.79 for Pb, 3.29 for Ge and −2.21 for O. A line's dipole needn't follow from the mean Born charges, since their principal values run from −3.60 to −1.26 for O."]}, "run_times": {"this_property": ["r²SCAN DFPT Γ-point phonons, permittivity and Born charges with their ground state (28 atoms, 24 k-points, further k-points of its own for the field's response): 4.5 min on 16 vCPUs (Intel Xeon)."]}}